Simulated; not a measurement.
{"material": "amorphous Si₆₁B₃₉ oxide", "family": "silicate glasses and oxynitrides", "design": {"base": "Si", "second": "B", "second_percent": 39, "third": null, "third_percent": 0, "fourth": null, "fourth_percent": 0, "nitrogen": 0}, "nominal_atomic_percent": {"B": 13.9, "O": 64.35, "Si": 21.75}, "method": "One cell of this glass, which learned potentials quenched from the melt and DFT then relaxed. One cell's values scatter about the glass's. Springs kept the hot anions from pairing. So fast a quench leaves more disorder than a real glass has, and the composition may really crystallise or unmix. VASP then calculated the cells in r²SCAN+rVV10 at one k-point, without spin. A learned potential proposes how the ions follow a strain or a field, and directions in which it slides are pinned. That can leave one cell's modulus a fifth too high. The moduli are Voigt's averages, an upper bound. Neighbours are counted within 1.32 times the cation's usual distance to its three nearest anions, and their means are over the cations. The mean bond length averages each kind of bond's median. The formation energy is from the elements' crystals and molecules, with no correction. The electrons' responses are plain r²SCAN's. The spectrum is of independent electrons on a finer mesh, with the empty bands raised by HSE06's shift. Tauc's line is fitted where α is 30,000 to 200,000 per cm, and no gap is given where it ends well below the cells' lowest transitions. The index is at 633 nm, from ε∞ in a finite field, with that spectrum's dispersion.", "check_against_measurements": {"summary": "Against measurements on dense films and bulk glasses of oxides and oxynitrides, this method's mean error, and its root-mean-square error in a change, were: density 1% low and 5% (45 cases); Young's modulus 18% low and 21% (29 cases); index 1% high and 3% (34 cases); dielectric constant κ 3% low and 37% (76 cases); Tauc gap 13% low and 23% (31 cases, and 1 with no value). Over amorphous materials of all sorts, they were 1% high and 2% for 50 bond lengths, and 1% high and 13% for 53 coordination numbers. No formation energy or thermal conductivity was compared.", "properties": {"density": {"bar": "met", "least_change_taken_as_resolved": "12%"}, "Young's modulus": {"bar": "missed, with an error in a change of 21% (23% among films), against a bar of 11% and 64% for predicting no change", "least_change_taken_as_resolved": "26%"}, "refractive index": {"bar": "missed, with an error in a change of 4.1% among films, against a bar of 3.5% and 19% for predicting no change", "least_change_taken_as_resolved": "7%"}, "dielectric constant κ": {"bar": "missed, with an error in a change of 37% (45% among films), against a bar of 15% and 90% for predicting no change", "least_change_taken_as_resolved": "45%"}, "Tauc gap": {"bar": "missed, with an error in a change of 23%, against a bar of 9% and 39% for predicting no change", "least_change_taken_as_resolved": "26%"}, "mean bond length": {"bar": "missed, with an error in a change of 2.7% among films, against a bar of 2% and 22% for predicting no change", "least_change_taken_as_resolved": "4%"}, "mean coordination number": {"bar": "missed, with an error in a change of 13% (15% among films), against a bar of 10% and 69% for predicting no change", "least_change_taken_as_resolved": "17%"}}}, "atoms_in_the_cell": {"B": 14, "O": 65, "Si": 22}, "density_g_per_cm3": 2.202, "youngs_modulus_gpa": 48.961, "mean_coordination": 3.611, "mean_bond_length_angstrom": 1.535, "formation_energy_ev_per_atom": -2.831, "static_dielectric_constant": 3.797, "refractive_index": 1.484, "tauc_gap_ev": 8.549, "bulk_modulus_gpa": 31.577, "shear_modulus_gpa": 19.717, "electronic_dielectric_constant": 2.179, "hse06_gap_between_levels_at_gamma_ev": 7.581, "failures": [], "structure_from_the_learned_potential": {"cubic_cell_side_angstrom": 11.092, "positions_angstrom": {"B": [[4.213, 7.491, 5.603], [6.587, 4.813, 10.649], [4.666, 3.904, 9.111], [3.334, 10.158, 10.672], [10.843, 10.9, 2.925], [10.309, 3.179, 0.827], [10.795, 5.629, 7.796], [3.798, 6.094, 1.657], [2.615, 0.27, 8.695], [9.916, 1.695, 5.939], [1.565, 3.279, 0.036], [0.23, 0.852, 8.342], [7.45, 9.195, 6.476], [2.509, 3.507, 5.015]], "O": [[10.929, 4.732, 3.907], [10.53, 0.477, 5.764], [2.405, 10.473, 9.706], [5.426, 4.708, 9.907], [9.822, 10.89, 2.011], [3.711, 0.008, 0.492], [9.735, 7.709, 3.934], [10.553, 2.839, 5.648], [7.236, 1.639, 0.814], [8.55, 9.981, 6.661], [2.035, 2.265, 4.762], [8.361, 1.286, 9.537], [0.039, 9.842, 3.724], [6.715, 4.232, 0.77], [6.837, 9.107, 5.251], [4.9, 7.05, 6.695], [4.82, 2.418, 0.896], [7.124, 5.964, 7.725], [3.747, 3.887, 4.611], [2.96, 1.583, 2.43], [4.469, 5.215, 2.445], [8.544, 3.729, 8.447], [7.0, 0.555, 4.705], [5.193, 2.716, 8.721], [2.514, 6.402, 2.035], [2.521, 2.315, 10.942], [9.673, 3.218, 10.723], [0.391, 7.749, 1.919], [3.809, 8.783, 5.43], [7.469, 9.971, 2.768], [8.66, 1.68, 6.471], [3.845, 8.915, 10.761], [5.359, 7.388, 9.261], [4.431, 6.582, 0.561], [9.755, 6.02, 8.61], [10.854, 8.941, 6.145], [3.864, 6.604, 4.616], [1.573, 0.938, 8.144], [2.643, 10.9, 4.39], [7.664, 5.512, 10.189], [0.989, 5.493, 8.229], [6.032, 5.163, 4.461], [2.87, 8.835, 2.816], [9.484, 5.893, 2.079], [1.619, 4.496, 10.532], [6.95, 8.538, 7.548], [1.693, 4.377, 5.669], [5.05, 10.145, 3.602], [9.6, 3.316, 1.982], [8.417, 4.305, 4.058], [10.647, 10.749, 8.177], [0.556, 0.899, 3.015], [6.241, 0.873, 7.201], [7.947, 10.375, 0.17], [5.98, 0.421, 9.808], [10.675, 2.036, 8.604], [6.64, 2.965, 5.592], [1.222, 7.573, 4.334], [2.803, 6.723, 9.607], [9.02, 8.388, 1.421], [6.421, 2.931, 2.992], [0.563, 3.013, 0.917], [3.439, 4.326, 8.655], [10.494, 5.34, 6.49], [3.873, 0.491, 8.218]], "Si": [[8.566, 9.926, 1.595], [9.3, 2.565, 9.299], [10.996, 8.494, 4.599], [4.106, 7.402, 10.285], [8.274, 5.331, 8.698], [3.478, 1.547, 0.92], [9.598, 4.564, 2.998], [2.035, 1.109, 3.655], [6.289, 2.812, 1.399], [6.061, 7.21, 7.812], [3.581, 9.638, 4.052], [6.591, 10.219, 4.079], [10.126, 10.286, 6.712], [7.361, 0.647, 10.635], [4.479, 5.217, 4.067], [0.087, 4.308, 5.449], [1.777, 7.624, 2.779], [7.126, 1.492, 6.012], [5.317, 1.129, 8.499], [2.227, 5.259, 9.235], [6.899, 3.825, 4.257], [9.928, 7.419, 2.319]]}}, "structure_relaxed_by_dft": {"cubic_cell_side_angstrom": 11.091, "positions_angstrom": {"B": [[4.199, 7.484, 5.601], [6.588, 4.819, 10.645], [4.665, 3.905, 9.095], [3.346, 10.155, 10.693], [10.831, 10.899, 2.924], [10.307, 3.167, 0.828], [10.794, 5.646, 7.792], [3.811, 6.08, 1.654], [2.62, 0.268, 8.7], [9.917, 1.701, 5.938], [1.575, 3.269, 0.033], [0.226, 0.859, 8.341], [7.446, 9.193, 6.465], [2.516, 3.505, 5.034]], "O": [[10.941, 4.725, 3.901], [10.528, 0.478, 5.767], [2.421, 10.481, 9.725], [5.435, 4.695, 9.897], [9.813, 10.893, 2.004], [3.729, 0.006, 0.514], [9.736, 7.691, 3.933], [10.554, 2.848, 5.656], [7.237, 1.64, 0.81], [8.548, 9.975, 6.656], [2.035, 2.266, 4.77], [8.345, 1.3, 9.523], [0.023, 9.831, 3.715], [6.717, 4.236, 0.769], [6.849, 9.102, 5.229], [4.88, 7.039, 6.696], [4.824, 2.422, 0.919], [7.116, 5.97, 7.718], [3.758, 3.887, 4.634], [2.946, 1.581, 2.435], [4.46, 5.188, 2.451], [8.544, 3.747, 8.446], [7.003, 0.555, 4.7], [5.178, 2.709, 8.704], [2.53, 6.412, 2.021], [2.535, 2.305, 10.944], [9.662, 3.208, 10.726], [0.389, 7.721, 1.917], [3.797, 8.78, 5.427], [7.459, 9.98, 2.75], [8.655, 1.685, 6.463], [3.849, 8.907, 10.778], [5.353, 7.383, 9.256], [4.452, 6.564, 0.559], [9.747, 6.041, 8.599], [10.849, 8.933, 6.142], [3.867, 6.602, 4.6], [1.572, 0.945, 8.164], [2.629, 10.897, 4.397], [7.664, 5.528, 10.186], [0.984, 5.505, 8.237], [6.041, 5.172, 4.461], [2.866, 8.841, 2.814], [9.474, 5.877, 2.075], [1.631, 4.49, 10.532], [6.929, 8.544, 7.536], [1.695, 4.377, 5.689], [5.043, 10.156, 3.606], [9.605, 3.301, 1.992], [8.428, 4.298, 4.073], [10.644, 10.751, 8.171], [0.543, 0.901, 3.034], [6.246, 0.864, 7.199], [7.956, 10.375, 0.152], [5.968, 0.428, 9.81], [10.661, 2.042, 8.589], [6.631, 2.966, 5.595], [1.229, 7.57, 4.33], [2.8, 6.725, 9.625], [9.017, 8.385, 1.422], [6.434, 2.937, 2.997], [0.563, 2.998, 0.903], [3.437, 4.341, 8.645], [10.497, 5.357, 6.482], [3.875, 0.477, 8.204]], "Si": [[8.563, 9.926, 1.583], [9.293, 2.576, 9.293], [10.996, 8.486, 4.597], [4.113, 7.399, 10.294], [8.271, 5.349, 8.693], [3.488, 1.546, 0.934], [9.602, 4.553, 3.001], [2.025, 1.112, 3.664], [6.3, 2.817, 1.403], [6.048, 7.212, 7.804], [3.575, 9.642, 4.054], [6.59, 10.22, 4.068], [10.122, 10.28, 6.71], [7.358, 0.65, 10.626], [4.485, 5.21, 4.073], [0.09, 4.313, 5.451], [1.782, 7.619, 2.772], [7.124, 1.492, 6.009], [5.314, 1.125, 8.488], [2.224, 5.266, 9.235], [6.905, 3.83, 4.266], [9.921, 7.405, 2.314]]}}, "run_times": ["melt and quench on the learned potential PET-MAD-S 1.6 (with VASP's single points, to correct its pressure), 6 runs (101 atoms): 6,829 to 8,253 s each on 4 vCPUs (AMD EPYC).", "r²SCAN+rVV10 relaxation in VASP, 6 runs (101 atoms): 195 to 372 s each on 16 vCPUs (AMD EPYC, Intel Xeon).", "r²SCAN response to a field in VASP, 4 runs (101 atoms): 624 to 1,955 s each on 16 vCPUs (AMD EPYC, Intel Xeon).", "r²SCAN response to a field in VASP (again, by damped steps, as the Born charges had missed their sum rule), 3 runs (101 atoms): 1,307 to 2,708 s each on 16 vCPUs (AMD EPYC).", "r²SCAN+rVV10 force constants in VASP, 4 runs (101 atoms): 436 to 773 s each on 16 vCPUs (AMD EPYC, Intel Xeon).", "r²SCAN+rVV10 elastic constants in VASP, 6 runs (101 atoms): 691 to 1,193 s each on 16 vCPUs (AMD EPYC).", "HSE06 levels in VASP, 4 runs (101 atoms): 136 to 221 s each on 16 vCPUs (AMD EPYC).", "r²SCAN optical spectrum in VASP, 4 runs (101 atoms): 351 to 750 s each on 16 vCPUs (AMD EPYC, Intel Xeon)."]}